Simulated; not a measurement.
{"formula": "La5Mo4O16", "space_group": "P1", "property": "effective masses", "method": {"name": "r²SCAN+U without spin–orbit coupling or phonons, as the bare bands' conductivity masses, averaged over each edge's carriers at 300 K", "program": "The DFT code and BoltzTraP2 26.3.1"}, "notes": ["A carrier's mass is the harmonic mean over directions.", "The distance to the next band is the least at one k-point, among the states within 0.1 eV of the edge.", "A density-of-states mass is that of one band with both spins which would hold as many carriers.", "The moments are held in their order, which a real crystal may have lost at 300 K. Another order, even of nearly the same energy, can halve or double a heavy mass.", "Values are capped at 50 mₑ. A heavier mass is only rough, and the interpolation's noise can make it far too light.", "These masses can depend strongly on the U, and with the same U two codes differed by a quarter in one of our tests. Real carriers in such a crystal may hop as small polarons, which are left out.", "Coordinates of k are in the reciprocal axes of the conventional cell.", "The remaining notes are on the crystal's structure and ground state.", "The gap in r²SCAN+U may be too narrow, but a U on Mo or W can also open a gap in a crystal that is really a metal.", "r²SCAN+U can choose the wrong magnetic order, or give one to a crystal that really has none.", "With a U, an order of the d orbitals can distort a crystal far more than it really does.", "A U works against bonds between atoms of Mo or W, and favours moments in their place: in our tests with r²SCAN, it removed the pairs of MoO₂'s measured structure, and took the real La₂Mo₂O₇ from 9 to 67 meV per atom above the hull. This crystal has such bonds, so its energy above the hull is probably too high."], "caution": "Some of these results are doubtful; see the notes after them.", "structure": {"cell": {"a": 5.651, "b": 5.66, "c": 10.48, "alpha": 93.53, "beta": 93.95, "gamma": 90.07}, "sites": [["La", "1a", 0, 0, 0], ["La", "1a", 0.0288, 0.5081, 0.724], ["La", "1a", 0.4713, 0.9701, 0.3087], ["La", "1a", 0.5137, 0.0232, 0.7135], ["La", "1a", 0.9593, 0.4819, 0.2972], ["Mo", "1a", 0.4331, 0.4351, 0.1132], ["Mo", "1a", 0.4952, 0.4946, 0.5087], ["Mo", "1a", 0.5557, 0.5557, 0.9021], ["Mo", "1a", 0.9942, 0.9929, 0.5083], ["O", "1a", 0.0701, 0.0762, 0.6816], ["O", "1a", 0.1837, 0.2827, 0.4627], ["O", "1a", 0.2096, 0.2101, 0.1811], ["O", "1a", 0.2219, 0.6846, 0.1478], ["O", "1a", 0.2907, 0.7744, 0.8675], ["O", "1a", 0.2978, 0.8085, 0.5057], ["O", "1a", 0.3038, 0.3085, 0.9426], ["O", "1a", 0.4511, 0.4511, 0.7038], ["O", "1a", 0.5411, 0.5436, 0.3144], ["O", "1a", 0.6822, 0.223, 0.1494], ["O", "1a", 0.6841, 0.6795, 0.07], ["O", "1a", 0.6902, 0.1784, 0.5094], ["O", "1a", 0.7736, 0.2905, 0.8684], ["O", "1a", 0.779, 0.7825, 0.8324], ["O", "1a", 0.8106, 0.7021, 0.5502], ["O", "1a", 0.9199, 0.9158, 0.3329]], "relaxed_in": "r²SCAN+U (U = 2.7 eV on Mo)", "starting_structure": "a calculated one from the Materials Project"}, "values": {"electron_mass_mₑ": 14, "electron_masses_by_direction_mₑ": {"at 16° from c": 8.3, "at 22° from [1−10]": 21, "at 16° from [110]": 22}, "electron_density_of_states_mass_mₑ": 7.1, "effective_density_of_conduction_states_at_300_K_per_cm3": 4.7e+20, "conduction_bottom_at": "zone-boundary point k = (0.5, 0.5, −0.5)", "distance_to_the_next_conduction_band_of_its_spin_eV": 0.02, "distance_to_the_conduction_bottom_of_the_other_spin_eV": 0.2, "hole_mass_mₑ": 3.9, "hole_masses_by_direction_mₑ": {"at 2° from [1−10]": 1.6, "at 3° from [110]": 8.9, "normal to the ab plane": "over 50"}, "hole_density_of_states_mass_mₑ": 3.7, "effective_density_of_valence_states_at_300_K_per_cm3": 1.8e+20, "valence_top_at": "zone-boundary point k = (0.5, 0.5, −0.5)", "distance_to_the_next_valence_band_of_its_spin_eV": 0.19, "distance_to_the_valence_top_of_the_other_spin_eV": 0.47}, "ground_state": {"method": "r²SCAN+U", "program": "dft", "energy_above_hull_meV_per_atom": 19, "magnetic_order": "ferrimagnetic"}, "notes_on_the_results": {"notes": ["Holes, whose edge lies at the zone-boundary point k = (0.5, 0.5, −0.5): 1.55 mₑ at 2° from [1−10], 8.94 at 3° from [110] and 140 normal to the ab plane, with a harmonic mean of 3.94. Their density-of-states mass, that of one band with both spins which would hold as many carriers as all their valleys do, is 3.72 mₑ. At the edge's own wavevector, the next band of its spin lies 0.29 eV lower. Among the states within 0.1 eV of the edge, that vertical distance falls to about 0.19 eV. The other spin's edge lies about 0.47 eV lower.", "The remaining notes are on the crystal's structure and ground state.", "The crystal's relaxation began in space group P-1 with 25 atoms in the primitive cell, and didn't keep that symmetry."], "on_the_method": {"known_error": "We have no test on magnets or on bands as narrow as its electrons' and holes', whose masses depend strongly on the functional and the U, and whose real carriers often hop as small polarons."}}, "run_times": {"this_property": ["r²SCAN+U single point with band energies, 5 runs (25 atoms, 120 k-points, spin-polarised): from 96 s (bands at 82 k-points) to 3.5 min (bands at 320 k-points) on 16 vCPUs (AMD EPYC), summing to 14 min.", "BoltzTraP2, band interpolation and Boltzmann transport (25 atoms, 9 bands, 602 irreducible k-points): 6 s on 4 vCPUs (AMD EPYC).", "Together these used 3.6 vCPU-hours."]}}